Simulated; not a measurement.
{"formula": "K5H3F2", "space_group": "C2/m", "property": "band gap", "method": {"name": "HSE06, without phonons or spin–orbit coupling, but for the values that name the coupling", "program": "dft"}, "notes": ["Coordinates of k are in the reciprocal axes of the conventional cell."], "structure": {"cell": {"a": 12.867, "b": 3.885, "c": 9.518, "beta": 119.45}, "sites": [["K", "2a", 0, 0, 0], ["K", "4i", 0.1982, 0, 0.8116], ["K", "4i", 0.4032, 0, 0.6072], ["H", "2c", 0, 0, 0.5], ["H", "4i", 0.2015, 0, 0.2951], ["F", "4i", 0.4007, 0, 0.0972]], "relaxed_in": "r²SCAN", "starting_structure": "a calculated one from the Alexandria database"}, "values": {"band_gap_eV": 5.02, "gap_type": "indirect", "valence_top_at": "zone-boundary point k = (0, 0, 0.5)", "conduction_bottom_at": "zone-boundary point k = (1, 0, 0)", "least_direct_gap_eV": 5.21, "least_direct_gap_at": "zone-boundary point k = (0, 0, 0.5)", "band_gap_with_spin_orbit_eV": 5.02}, "ground_state": {"method": "r²SCAN", "program": "dft", "energy_above_hull_meV_per_atom": 6, "band_gap_eV": 4.34, "magnetic_order": "none"}, "notes_on_the_results": {"notes": ["Spin–orbit coupling doesn't change the gap in r²SCAN on this structure, and so is taken not to change HSE06's."], "on_the_method": {"known_error": "In our tests on ten ionic halides to which it gave 4 to 6 eV, HSE06 was 1.1 to 2.6 eV narrower than the measured band gap."}}, "run_times": {"this_property": ["HSE06 single point with band energies (10 atoms, 30 k-points, bands at 6 k-points): 8 s on 16 vCPUs (AMD EPYC).", "r²SCAN+SOC single point with band energies (10 atoms, 48 k-points, with a search for the band edges over many further k-points): 5 s on 16 vCPUs (AMD EPYC).", "Together these used 3.5 vCPU-minutes.", "Of these, the runs added for a study of the band edges with spin–orbit coupling (methods run: r²SCAN+SOC) used 80 vCPU-seconds.", "A calculation may also rest on runs that weren't added for it."]}}